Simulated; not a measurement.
{"formula": "C7H7CoNO6", "space_group": "C2/c", "property": "electric field gradients and quadrupole couplings", "method": {"name": "r²SCAN+rVV10", "program": "dft", "known_error": "In our tests on 74 crystals, none a known magnet or with a U, 83 quadrupole couplings lay typically 10% from the measured ones, but small ones can be far off, and in four salts with nearly degenerate d orbitals Fe's Mössbauer splittings were mostly 1.6 to 3 times too large."}, "notes": ["The gradients are for atoms at rest. Vzz is the tensor's principal value of largest size. A coupling is the size of eQVzz/h, for the isotope's tabulated quadrupole moment Q (Stone, IAEA, INDC(NDS)-0833, 2021). A site's number counts its element's sites in the structure's order.", "The gradients are those of the magnetic state, whose order, uneven filling of the orbitals or slight distortion can give a site a gradient or an asymmetry that the structure's symmetry forbids. Where it makes a site's atoms differ, the largest is given. An NQR line leaves out the hyperfine field of that order, which would split it.", "Our tests had no ²H, and no ¹⁴N in a molecule. Where water or a CH₃, NH₃ or NH₄ group turns, a measured coupling is an average, and can be far smaller.", "The remaining notes are on the crystal's structure and ground state.", "Without a U, the gap in r²SCAN+rVV10 of a compound with moments on an open d shell can be several times too narrow.", "r²SCAN+rVV10 can choose the wrong magnetic order, or give one to a crystal that really has none."], "caution": "Some of these results are doubtful; see the notes after them.", "values": {"sites": {"N": {"Vzz_1e21_V_per_m2": -7.36, "asymmetry": 0.22, "isotope": "14N", "quadrupole_coupling_size_MHz": 3.64, "highest_NQR_line_MHz": 2.93}, "H1": {"Vzz_1e21_V_per_m2": 2.72, "asymmetry": 0.04, "isotope": "2H", "quadrupole_coupling_size_MHz": 0.188, "highest_NQR_line_MHz": 0.143}, "H2": {"Vzz_1e21_V_per_m2": 3.36, "asymmetry": 0.12, "isotope": "2H", "quadrupole_coupling_size_MHz": 0.232, "highest_NQR_line_MHz": 0.181}, "H3": {"Vzz_1e21_V_per_m2": 3.26, "asymmetry": 0.13, "isotope": "2H", "quadrupole_coupling_size_MHz": 0.225, "highest_NQR_line_MHz": 0.176}, "H4": {"Vzz_1e21_V_per_m2": 2.81, "asymmetry": 0.04, "isotope": "2H", "quadrupole_coupling_size_MHz": 0.194, "highest_NQR_line_MHz": 0.147}, "Co": {"Vzz_1e21_V_per_m2": -11.9, "asymmetry": 0.33, "Vzz_axis": "towards a neighbouring O", "isotope": "59Co", "quadrupole_coupling_size_MHz": 121, "highest_NQR_line_MHz": 25.6}, "C1": {"Vzz_1e21_V_per_m2": 4.36, "asymmetry": 0.12}, "C2": {"Vzz_1e21_V_per_m2": 3.61, "asymmetry": 0.72}, "C3": {"Vzz_1e21_V_per_m2": 2.41, "asymmetry": 0.37}, "C4": {"Vzz_1e21_V_per_m2": 3.48, "asymmetry": 0.25}, "O1": {"Vzz_1e21_V_per_m2": -12.3, "asymmetry": 0.78, "isotope": "17O", "quadrupole_coupling_size_MHz": 7.62, "highest_NQR_line_MHz": 2.09}, "O2": {"Vzz_1e21_V_per_m2": -9.83, "asymmetry": 0.84, "isotope": "17O", "quadrupole_coupling_size_MHz": 6.09, "highest_NQR_line_MHz": 1.65}, "O3": {"Vzz_1e21_V_per_m2": -10.4, "asymmetry": 0.77, "isotope": "17O", "quadrupole_coupling_size_MHz": 6.44, "highest_NQR_line_MHz": 1.77}}}, "structure": {"cell": {"a": 9.773, "b": 11.949, "c": 7.216, "beta": 105.64}, "sites": [["N", "4e", 0, 0.1544, 0.25], ["H", "4e", 0, 0.8301, 0.25], ["H", "8f", 0.0656, 0.3966, 0.6109], ["H", "8f", 0.1132, 0.2718, 0.5975], ["H", "8f", 0.2029, 0.1454, 0.2187], ["Co", "4e", 0, 0.3354, 0.25], ["C", "4e", 0, 0.9208, 0.25], ["C", "8f", 0.1141, 0.0966, 0.2357], ["C", "8f", 0.1201, 0.0198, 0.7401], ["C", "8f", 0.2459, 0.4224, 0.2643], ["O", "8f", 0.0358, 0.3252, 0.5451], ["O", "8f", 0.1306, 0.4764, 0.2215], ["O", "8f", 0.253, 0.1796, 0.6908]], "relaxed_in": "r²SCAN+rVV10", "starting_structure": "a measured one from the Crystallography Open Database"}, "ground_state": {"method": "r²SCAN+rVV10", "program": "dft", "energy_above_hull_meV_per_atom": 146, "magnetic_order": "antiferromagnetic"}, "notes_on_the_results": {"notes": ["By Löwdin's projections, Co's d orbitals hold 7.26 electrons, and dxy + dx²−y² − (dxz + dyz)/2 − dz² is −0.33, with z along the axis of Vzz. These counts move charge from anions to cations, so they compare only between sites with like neighbours, and to about 0.03 electron. A positive imbalance makes Vzz more positive, but uneven p orbitals, which aren't counted, often outweigh it.", "Where the asymmetry is near 1, Vzz's sign and axis say little."]}, "run_times": {"this_property": ["r²SCAN+rVV10 single point with electric field gradients (44 atoms, 96 k-points, spin-polarised): 79 s on 16 vCPUs (AMD EPYC).", "r²SCAN+rVV10 single point (44 atoms, 96 k-points, spin-polarised): 97 s on 16 vCPUs (AMD EPYC).", "Together these used 47 vCPU-minutes."]}}